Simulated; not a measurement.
{"formula": "SrSeO3", "space_group": "P2_1/c", "property": "point defect", "of": {"defect": "La on Sr's site"}, "method": {"name": "r²SCAN+rVV10 supercell at one k-point, searched from several starting structures in PBEsol, corrected for its size, and set against HSE06's band edges", "program": "VASP 6.6.1, with our DFT code for the band edges and the permittivity, and pydefect 0.10.1 for the correction"}, "notes": ["Charges from +1 to −3 were calculated, in a supercell of 80 atoms whose images lie 11.4 Å apart. There, at one mean-value k-point, away from Γ, VASP relaxed 20 defect structures with PBEsol, and then, with r²SCAN+rVV10, the best at each charge that the defect held. A relaxation stops, often at its first step in the second functional, once it is predicted to gain under 4 meV more in the first or 8 meV in the second, and that gain is counted. One that runs out of steps may have up to 50 meV left. The size correction (after Kumagai and Oba) uses a static permittivity of 9.1 to 16.7 by axis.", "Where La has a partly filled d or f shell, its levels are less sure, since r²SCAN misplaces such a shell.", "This La has its usual valence at a charge of +1, so at −1 and −3 the last electrons may be trapped on the host's atoms beside it. Only the nearest neighbours are listed, so longer bonds may be left out. HSE06 often makes so wide a gap too narrow, by a few tenths of an eV or, in the widest, by over 2 eV, so levels may lie further from one edge or both than is given, and one just inside the true gap may be missed. The edges' error also passes into the formation energies of charged states, and of those with a shallow or localised carrier.", "The remaining notes are on the crystal's structure and ground state.", "The gap in r²SCAN+rVV10 is typically 20 to 30% too narrow, by our tests."], "caution": "The crystal's structure or ground state is in some doubt; see the notes after the results.", "values": {"host_band_gap_eV": 5.89, "stable_charges": [1, -1, -3], "transition_levels": [{"charges": "+1/-1", "above_valence_band_eV": 3.64, "below_conduction_band_eV": 2.24}, {"charges": "-1/-3", "above_valence_band_eV": 4.08, "below_conduction_band_eV": 1.8}], "formation_energy_with_fermi_level_at_valence_band_top_eV": {"+1": -1.89, "0": 2.3, "-1": 5.4, "-2": 9.82, "-3": 13.57}, "formation_energy_with_fermi_level_in_mid_gap_eV": 1.06, "growth_for_these_energies": {"favours_the_defect": "most", "chemical_potentials_from_elements_at_0_K_eV": {"La": -6.96, "Sr": -5.07}, "in_equilibrium_with": ["solid La₂O₂(SeO₃) from our own calculations", "solid La₂(SeO₃)₃ from the Materials Project", "solid La₄O₄Se₃ from the Materials Project"]}, "capture_of_a_carrier": {"charge_before": -3, "captures": "hole", "zero_phonon_line_eV": 3.75, "relaxation_energy_eV": 1.4, "mean_phonon_energy_meV": 23, "huang_rhys_factor": null, "classical_barrier_to_nonradiative_capture_eV": 0.98, "emission_peak_if_radiative_eV": 2.35, "emission_width_at_300_K_eV": 0.66}}, "structure": {"cell": {"a": 5.706, "b": 6.486, "c": 8.132, "beta": 95.38}, "sites": [["Sr", "4e", 0.1454, 0.215, 0.1746], ["Se", "4e", 0.3424, 0.6927, 0.0823], ["O", "4e", 0.0966, 0.6584, 0.5973], ["O", "4e", 0.3539, -0.0628, 0.7657], ["O", "4e", 0.2296, 0.5087, 0.9479]], "relaxed_in": "r²SCAN+rVV10", "starting_structure": "a calculated one from the Alexandria database"}, "ground_state": {"method": "r²SCAN+rVV10", "program": "our DFT code", "energy_above_hull_meV_per_atom": 71, "magnetic_order": "none"}, "notes_on_the_results": {"notes": ["Aligned by the mean electrostatic potential, HSE06's valence-band top lies 0.63 eV below r²SCAN+rVV10's, and its conduction-band bottom 0.45 eV above r²SCAN+rVV10's, whose gap is 4.81 eV with the supercell's settings. Unless it is said below, a deep level stays put while those edges move, so its depth changes by that edge's shift.", "The level (+1/−1) takes more than one electron at once (negative U), and there the charge 0 lies 0.54 eV higher. The level (−1/−3) takes more than one electron at once (negative U), and there the charge −2 lies 0.33 eV higher.", "At a charge of +1, it has 9 O at 2.45 to 2.76 Å, where Sr had 8 O at 2.51 to 3.02 Å. At a charge of −1, it has 8 O at 2.20 to 2.97 Å, where Sr had 8 O at 2.51 to 3.02 Å, and one O atom has moved 1.5 Å off its site. At a charge of −3, it has 6 O at 2.16 to 2.64 Å, where Sr had 8 O at 2.51 to 3.02 Å (of which 3 O are now 3.01 to 4.19 Å away), and lies 0.4 Å off the site, and 2 O atoms have moved 1.3 to 1.4 Å off their sites.", "At a charge of −3 the defect can capture a hole from the valence-band top, which frees 3.75 eV. The atoms then move, by 20.2 amu^½ Å in mass-weighted distance, and give 1.40 eV to phonons, so the emission peaks at 2.35 eV. Of that relaxation, 0.13 eV is the correction for the cell's size, mostly for the ions' polarisation beyond it. The motion and its forces are only those within the cell. By the forces that set off that motion, the phonons' mean energy is 23 meV, and so the Huang–Rhys factor is 60. That makes the band 0.43 eV wide at half its height in the cold, and 0.66 eV at 300 K. The two states' parabolas cross 0.98 eV up, which is the classical barrier to capture without light. Any error in HSE06's gap passes into these energies. This capture is at the level (−2/−3), 3.75 eV above the valence-band top and 2.14 eV below the conduction-band bottom. That isn't among the levels above, since the state at a charge of −2 misses being stable by 0.33 eV where it comes nearest. In that state, with one unpaired electron and 77% of the atoms' spin on one Se and one O, it has 8 O at 2.26 to 2.94 Å, where Sr had 8 O at 2.51 to 3.02 Å, and one O atom has moved 1.4 Å off its site. Stiff modes rule the phonons' mean energy, and far softer ones the atoms' motion, so that Huang–Rhys factor can't be trusted. The hole is taken from its band's edge, though by this method it first traps itself in this crystal, by 0.68 eV, which would lower the zero-phonon line by as much. In our tests in GaN, this method's emission peaks were 0.15 to 0.9 eV too low.", "O₂ is taken as no richer than at 1000 K and 1 bar, and all else is at 0 K. With the Fermi level less than 1.89 eV above the valence-band top, or less than 1.36 eV below the conduction-band bottom, its energy is below zero, so it would form until it had pushed the Fermi level back.", "The remaining notes are on the crystal's structure and ground state.", "The crystal's relaxation moved far from the starting structure.", "The crystal's strongest bonds, judged by their lengths, formed layers before its relaxation, and now form a three-dimensional network.", "The crystal lies 71 meV per atom above another structure of this formula, a measured one (COD 2213989) in space group P2_1/m."], "on_the_method": {"known_error": "Twenty donors' levels were 0.15 eV from measured ones on average, but the seven deeper than 0.1 eV were 0.4 off and the worst 1.4; formation energies were 0.5 eV off for Schottky and Frenkel pairs, nearly all in halides, and a like calculation of neutral oxygen vacancies was 0.8 eV off."}}, "run_times": {"this_property": ["Our DFT code, r²SCAN single point (20 atoms, 36 k-points): 25 s on 4 vCPUs (Intel Xeon).", "Our DFT code, r²SCAN single point (20 atoms, 126 k-points): 17 s on 16 vCPUs (Intel Xeon).", "Our DFT code, r²SCAN single point with band energies (20 atoms, 36 k-points, bands at 94 k-points): 16 s on 16 vCPUs (Intel Xeon).", "Our DFT code, r²SCAN single point with band energies, 2 runs (20 atoms): 23 s (60 k-points, bands at 4 k-points) and 28 s (36 k-points, bands at 10 k-points) on 4 vCPUs (Intel Xeon).", "Our DFT code, HSE06 single point (20 atoms, 24 k-points): 51 s on 16 vCPUs (Intel Xeon).", "Our DFT code, r²SCAN DFPT Γ-point phonons, permittivity and Born charges with their ground state (20 atoms, 36 k-points, further k-points of its own for the field's response): 45 s on 16 vCPUs (Intel Xeon).", "pydefect, finite-size charge corrections, 23 runs: 2 to 3 s each on 4 vCPUs, summing to 48 s.", "Its runs, timed or not, include those on the perfect crystal, and any on an element, but not those behind its hull of competing phases."]}}